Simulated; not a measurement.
{"fragment": "Mo(N(CH3)2)2(NH)", "formula": "MoC4H13N3", "face": "β-Mo₂N(001)", "about": "Part of a network of reactions for the thermal atomic layer deposition of Mo2N on itself. The slab was cut from the crystal at rev-vdW-DF2's lattice (a = 4.244, c = 7.987 Å), and is 10.3 Å thick, with its lowest 67% of atoms held and Mo and N outermost. In rev-vdW-DF2 it had the lowest surface energy of 12 endings with the film's own formula, of 8 low-index faces that aren't polar, each in its smallest cell. In rev-vdW-DF2's tests of this slab with Cl, CO and an adatom, a finer k-mesh than the energies' moved an energy of adsorption by up to 0.03 eV (1.3%), a wider cell (where the site was the same) by 0.01 eV (0.4%), and more held layers by 0.01 eV (0.6%), where the percentages are of those energies' mean size. In rev-vdW-DF2 3.5% of the bulk crystal's phonon modes are imaginary, down to 125i cm⁻¹, so it may distort, though this slab didn't. By that functional's static energies this ending would take up more N wherever the film is stable, so a lone fragment here binds to a face that would probably be partly covered. Vibrations are taken on a rigid slab, so by the reduced mass the stretch of a bond to one of its N, other than H's, can be a quarter or more too low. The film is taken to be this form of the crystal, though it may grow in another, or be amorphous.", "method": "Plane-wave PAW DFT. rev-vdW-DF2 made the structures and vibrations, from starts that learned potentials proposed, and r²SCAN+rVV10, optB88-vdW and RPBE are single points on those structures. optB88-vdW is close kin to rev-vdW-DF2, so their agreement shows little, and RPBE has no dispersion, so it binds large fragments too weakly. A star marks what is adsorbed. Each fragment is alone in its cell on a clean face, where a film that grows is crowded and rough. Energies are electronic, with no zero-point energy unless they say so. The slab is Mo72N36, with its lowest 72 atoms held, in a cell of 1.08 nm² by 30 Å, with a dipole correction. Its k-mesh is 2×2 shifted for structures and 3×3 shifted for energies, which are extrapolated from a Gaussian smearing of 0.2 eV. Each energy had a search for lower electronic states. rev-vdW-DF2's also tested for a magnet, and the other methods have spin only where it found one. Free molecules and solids were relaxed in rev-vdW-DF2 too, in cells and meshes of their own, and each method has one cutoff for them and the slab. Atoms count as bonded within 1.22 times the sum of their covalent radii plus 0.1 Å, and hollows of different stacking aren't told apart. Wavenumbers are with the slab held still, so by the reduced mass the stretch of a bond to one of its atoms is too low, by up to about half where that atom is much the lighter.", "search": "The learned potential PET-MAD relaxed 112 starts, which were made by docking it at random sites. It then tried 96 changes to the lowest. Another learned potential relaxed 144 more starts. DFT relaxed 5 of the proposed structures.", "known_errors": ["Against 9 binding energies of H, O and small molecules on Ru, Rh and Ir, derived from measurements, the mean absolute error was 0.33 eV (29% of the mean size) in rev-vdW-DF2, 0.49 (43%) in r²SCAN+rVV10, 0.33 (29%) in optB88-vdW and 0.29 (25%) in RPBE. In rev-vdW-DF2, all of them were too strong. RPBE's error is mostly that of NH₃ and two alkanes, which it binds too weakly or not at all. In rev-vdW-DF2, 7 differences between them of over 0.2 eV (0.61 on average) were 25% off, and 100% had the right sign. So rev-vdW-DF2 missed our pass mark (0.2 eV and 25%, with differences under 50% off and 85% right in sign). Trends between faces are barely tested. No measured case had a halogen, a precursor or a large ligand, or was on Mo or a compound.", "In all 26 whole reactions that were checked against tabulated enthalpies (of metal halides, carbonyls and RuO₄), all four methods put the way from the gaseous precursor to the film too far uphill, by a mean 1.6 to 1.9 eV a molecule (47% to 57% of the mean size). Their spread doesn't show this error, and how it's shared among the steps is unknown.", "A random 75 early fragments were searched again, about three times as hard and from another seed. In rev-vdW-DF2 that found a state over 0.1 eV lower (3% of a mean formation energy) in 6 of them, by at most 0.8 eV. The larger ones among them had had about 50 to 65 starts on PET-MAD, where later ones have 112."], "first_starts_that_became_something_else_on_PET-MAD": {"MoH(N(CH3)2)2N*": 1, "Mo(N(CH3)2)2* + NH*": 1}, "formation_energy_eV": {"reaction": "Mo(solid) + 4 CH4(g) + 3 NH3(g) → Mo(N(CH3)2)2(NH)* + 6 H2(g)", "rev-vdW-DF2": 1.5, "r²SCAN+rVV10": 1.68, "optB88-vdW": 1.21, "RPBE": 4.74, "range": "3.53 eV, 155% of their mean size (0.47 eV without RPBE)", "signs": "agree"}, "in_rev-vdW-DF2": {"bonded": "Mo to 4 Mo and 1 N; N to 1 Mo (×2); N to 2 Mo", "bonds_to_the_slab_Å": {"Mo1–N(s)": [1.98], "Mo1–Mo(s)": [2.53, 2.55, 3.05, 3.07], "N6–Mo(s)": [2.21], "N15–Mo(s)": [2.2], "N20–Mo(s)": [2.16, 2.21]}, "own_bonds_Å": {"Mo1–N6": 2.14, "C2–N6": 1.47, "N6–C7": 1.47, "Mo1–N15": 2.15, "C11–N15": 1.47, "N15–C16": 1.48, "Mo1–N20": 2.04}, "bader_charge_e": -0.77, "bader_charges_e": {"Mo1": 1.23, "C2": 0.31, "N6": -1.07, "C7": 0.29, "C11": 0.32, "N15": -1.09, "C16": 0.29, "N20": -1.28}, "work_function_eV": {"clean": 4.15, "with_it": 3.11}, "d_band_centre_of_the_bonded_atoms_when_clean_eV": -0.3, "largest_move_of_a_slab_atom_Å": 0.42, "wavenumbers_cm-1": "75 96 104 129 145 177 191 206 244 247 253 264 269 275 286 300 312 363 414 422 435 506 517 571 740 773 901 906 993 1000 1054 1059 1094 1100 1114 1118 1182 1187 1355 1364 1385 1391 1402 1411 1412 1417 1420 1427 1436 1450 2812 2816 2860 2868 2883 2887 2917 2923 2932 2948 2991 3001 3341", "poses_and_their_eV_above_it_on_the_structures_mesh": [["Mo to 4 Mo and 1 N; N to 1 Mo (×2); N to 2 Mo", 0.0], ["Mo to 4 Mo and 1 N; N to 1 Mo; N to 2 Mo", 0.09], ["Mo to 4 Mo; N to 1 Mo (×3)", 0.12], ["Mo to 4 Mo; N to 1 Mo (×2); N to 2 Mo", 0.62]], "structure_Å": "Mo1 0.00 0.00 1.52; C2 2.64 -1.59 2.63; H3 3.28 -0.88 2.06; H4 2.64 -1.26 3.69; H5 3.10 -2.59 2.59; N6 1.29 -1.62 2.07; C7 0.56 -2.68 2.79; H8 1.01 -3.67 2.59; H9 -0.49 -2.72 2.45; H10 0.59 -2.51 3.88; C11 2.57 1.70 2.68; H12 3.26 1.06 2.12; H13 2.57 1.37 3.74; H14 2.97 2.73 2.65; N15 1.23 1.66 2.09; C16 0.42 2.68 2.79; H17 -0.62 2.66 2.43; H18 0.44 2.53 3.89; H19 0.83 3.70 2.58; N20 -2.03 0.07 1.35; H21 -2.73 0.12 2.11; Mo(s) -1.99 1.42 -0.34; Mo(s) 1.13 -1.58 -0.13; N(s) -0.42 -0.03 -0.42; Mo(s) 1.12 1.60 -0.10; Mo(s) -2.03 -1.48 -0.21"}, "run_times": ["a search for a fragment's poses with the learned potential PET-MAD (129 atoms): 1,363 s on 16 vCPUs (Intel Xeon).", "relaxations with a learned potential, and not DFT (129 atoms): 35 s on one shared H100.", "rev-vdW-DF2 relaxation of a slab, 6 runs (108 to 129 atoms): 56 to 938 s each on 16 vCPUs (AMD EPYC, Intel Xeon).", "rev-vdW-DF2 single point on a slab, with a search for lower electronic states, 4 runs (108 to 129 atoms): 44 to 1,471 s each on 16 vCPUs (AMD EPYC, Intel Xeon).", "r²SCAN+rVV10 single point on a slab, with a search for lower electronic states, 2 runs (108 to 129 atoms): 206 to 376 s each on 16 vCPUs (AMD EPYC).", "optB88-vdW single point on a slab, with a search for lower electronic states, 2 runs (108 to 129 atoms): 101 to 107 s each on 16 vCPUs (AMD EPYC, Intel Xeon).", "RPBE single point on a slab, with a search for lower electronic states, 2 runs (108 to 129 atoms): 61 to 95 s each on 16 vCPUs (AMD EPYC, Intel Xeon).", "rev-vdW-DF2 force constants of an adsorbate by finite differences in the DFT code, 4 runs (129 atoms): 736 to 3,062 s each on 16 vCPUs (AMD EPYC, Intel Xeon)."]}